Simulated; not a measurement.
{"formula": "CaNiGe3", "space_group": "I4mm", "property": "optical response and colour of a metal", "method": {"name": "r²SCAN", "program": "dft", "known_error": "In our tests on 21 metals, its reflectance near 633 nm missed the measured one by 4 percentage points in the median, but by 19 to 28 in copper, TiN and AuAl₂, and in an earlier test by 38 in VN."}, "notes": ["The spectrum is that of independent particles, without local fields or spin–orbit coupling. The free electrons' damping isn't calculated, but taken as 0.1 eV. The transitions between bands are smeared by 0.1 eV, and their lifetimes, which would smooth peaks and dips, are left out.", "A reflectance is a flat surface's at normal incidence, and the colour is that of its mirror reflection in daylight. They and ε are means over polarisations. The film is free-standing and has that mean ε, and the sunlight is AM1.5G. The sphere is far smaller than the wavelength, and a value for a range is a mean over photon energy. The dip is the lowest clear local minimum from 390 to 750 nm, and its place is only rough.", "The lowest plasmon is taken as the first energy at which ε₁ rises through zero with an ε₂ under 2, or under 5 if that zero is sharp. The strongest peak of energy loss can lie far higher. Over 8 eV ε₁ often grazes zero, so the plasmon can be many eV wide, and another zero could have counted. Its energy hasn't been tested against measurement."], "values": {"unscreened_plasma_energy_of_free_electrons_eV": 4.8, "least_unscreened_plasma_energy_over_polarisations_eV": 4.24, "polarisation_of_plasmon_and_onset": "across c", "lowest_plasmon_eV": 15.47, "interband_onset_eV": null, "reflectance_percent": {"450 nm": 58, "550 nm": 56, "633 nm": 54, "650 nm": 53}, "permittivity_at_633_nm": {"ε1": 6.0, "ε2": 24}, "dip_in_reflectance": {"wavelength_nm": 670, "reflectance_percent": 52}, "interband_ε2": {"0.5 eV": 52, "0.75 eV": 47, "1 eV": 44, "1.25 eV": 23, "1.5 eV": 18, "2 eV": 24, "3 eV": 16, "5 eV": 8.7}, "colour_CIELAB": {"L*": 80, "a*": -1, "b*": -2, "C*": 2}, "sunlight_absorbed_by_an_opaque_piece_percent": 39, "daylight_through_a_10_nm_film_percent": 18, "width_of_hyperbolic_range_eV": 0.0, "absorption_of_a_small_sphere_in_water_um2_per_um3": {"400 to 700 nm": 12, "700 to 1350 nm": 5.1}, "mean_interband_ε2_from_800_to_2500_nm": 36}, "structure": {"cell": {"a": 4.273, "c": 9.882}, "sites": [["Ca", "2a", 0, 0, 0], ["Ni", "2a", 0, 0, 0.348], ["Ge", "2a", 0, 0, 0.5806], ["Ge", "4b", 0, 0.5, 0.2466]], "relaxed_in": "r²SCAN", "starting_structure": "a calculated one from the Alexandria database"}, "ground_state": {"method": "r²SCAN", "program": "dft", "energy_above_hull_meV_per_atom": 15, "magnetic_order": "none"}, "notes_on_the_results": {"notes": ["The free electrons' plasma energy is 4.80 eV (5.1 across c and 4.2 along c). The plasmon is given for light polarised across c, where the crystal conducts best. That polarisation's ε₁ first rises through zero at 1.86 eV, but with an ε₂ of 19 that is too damped to count as a plasmon. The lowest zero that is sharp, or has little loss, is the plasmon at 15.47 eV.", "Up to 8 eV, the mean ε₂ of the transitions between bands has local peaks of 25 at 2.1 eV and 13 at 4.6 eV. For light polarised across c, the ε₂ of the transitions between bands is already over 1 at 0.3 eV, the lowest energy that is looked at, so no onset is given. A clear window, in which it stays under 1 just above the plasmon, is looked for only where the plasmon lies under 5 eV.", "The absorption of a small sphere of it in water has no strong, clear peak between 0.5 and 5 eV, but rises to 60 μm² per μm³ by 5 eV. The sphere's plasmon needs ε₁ near −3.5 and a small ε₂.", "From 0.90 eV to 1.85 eV, ε₁ is negative for one polarisation and positive for another, and that is the widest of several such stretches. But to count as hyperbolic it has to be larger in size than ε₂ in both, and no such range is 0.05 eV wide. Within that stretch it comes nearest at 1.38 eV, where ε is −15 + 24i across c and 8.9 + 14i along c."]}, "run_times": {"this_property": ["r²SCAN single point with independent-particle optics (5 atoms, 600 k-points, 74 bands, k·p interpolation between the k-points): 54 s on 4 vCPUs (AMD EPYC)."]}}